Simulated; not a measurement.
{"material": "amorphous SiO₂/largely crystalline HfO₂ with an oxide layer of 50% Dy and 50% In, at 3.6×10¹⁴ cations/cm²", "family": "thinner and thicker dipole layers between amorphous silica and largely crystalline hafnia", "design": {"dopant": "Dy", "codopant": "In", "share": 50, "cations": 4}, "added_cations_1e14_per_cm2": {"Dy": 1.81, "In": 1.81}, "method": "Learned potentials made this structure. NEP89 quenched the two films, and PET-MAD relaxed them, and then, with every mass set to 25 u, melted the middle of the stack at 5000 K, held it at 3200 K for 4.5 ps, cooled it to 1400 K in 9 ps and then to 100 K, and relaxed it. r²SCAN in our DFT code at 500 eV (PAW, Γ point, dipole correction) then relaxed it for up to 12 steps, towards 0.12 eV/Å. Atoms tagged 0 stayed where the potentials put them, and those tagged 2 moved as one body. The undoped stacks' and crystalline oxides' values were calculated beforehand in our DFT code, with the same PAW files. A threshold shift is the vacuum step of a blank, which is the same stack with a layer of HfO₂, less this stack's. The learned potential is poor for open 4f shells, so it melted Y in place of Dy, and only the DFT relaxation tells the two apart. There Dy is trivalent, with its 4f electrons held in the core, so their levels are left out of the gap. The blank's layer has as many cations as this one. What HSE06 adds to the blank is taken from a blank with eight. No cell was tested for whether bonds still join the silica to the hafnia.", "check_against_measurements": "At this dose the method failed its check. With La, Al and Y, mean shifts from the blank were 0.165 V off, where predicting no shift gives 0.166, though the three came out in the measured order. From the stack with no layer, which wasn't the check's zero, they were 0.05 V off. The measured values were interpolated or scaled from other doses, and the other elements and quantities are unchecked at this one. Measured with Dy alone, in other stacks: about −0.25 V from a 1 nm cap, of which an unknown share reached the interface (Van Elshocht et al., Journal of Vacuum Science and Technology B 27, 209, 2009). No measured shift was compared for In.", "limits": "There is no silicon channel, gate metal or fixed charge, and the layer was put at the interface by hand. The potentials have no explicit long-range electrostatics. PET-MAD's energies favour large dipoles more than r²SCAN's do, so it probably exaggerates differences between layers. The slab's free faces can set its gap. The melt's height is fixed by an assumed volume for each oxide, which the added thickness mostly repeats.", "note": "This is one small glass. Its step scatters from glass to glass by 0.6 to 1.2 V, depending on the layer, so only the mean of many is a prediction. A state's shares are as our DFT code divides it among the atoms, and another division would give other shares.", "caution": "Some of these results are doubtful; see the notes after them.", "zero_of_the_shifts": "The blank only adds HfO₂ to HfO₂, which should shift nothing, yet its vacuum step lies 0.21 ± 0.05 V from that of the stack with no layer, for an unknown cause. So the zero of these shifts is unsure by about that much, and those from the blank were mostly more negative than the measured ones. This layer's mean shift is negative from the blank and positive from the stack with no layer, so the calculation doesn't show which way it moves a threshold.", "threshold_shift_of_all_cells_V": {"mean": -0.118, "standard_error": 0.064, "cells": 128, "mean_from_the_stack_with_no_layer": 0.095}, "r2SCAN": {"vacuum_step_hafnia_less_silica_eV": -1.141, "slab_gap_eV": 3.298, "highest_filled_state_shares": {"O": 0.95, "Si": 0.01, "Hf": 0.02, "Dy": 0.0, "In": 0.01}, "lowest_empty_state_shares": {"O": 0.52, "Si": 0.0, "Hf": 0.16, "Dy": 0.0, "In": 0.31}, "threshold_shift_V": -0.429, "largest_force_left_eV_per_angstrom": 0.094, "dopants": {"Dy": {"effective_coordination_number": 4.85, "oxygen_bond_angstrom": 2.256, "share_of_its_oxygens_on_Si": 0.44, "share_of_its_oxygens_on_Hf": 0.78}, "In": {"effective_coordination_number": 4.79, "oxygen_bond_angstrom": 2.119, "share_of_its_oxygens_on_Si": 0.4, "share_of_its_oxygens_on_Hf": 0.7}}, "Si_O_Si_bridges": 42, "oxygens_on_one_Si": 12, "O_O_bonds": 0}, "structure_from_the_learned_potentials": {"cell_angstrom": [10.5, 10.5, 28.0], "elements": "O O O O O Si Si O O O O O O O Si O O Si O O O Si Si Si Si O O Si O O O Si O Si O O O O O O O Si O O O Si O Si O O Si Si O O Si O Si O O Si Si O O O Si O Si O O Si O Si Hf Hf Hf Hf Hf O O O O Hf O O Hf O Hf Hf Hf O O O O Hf O Hf O O O O O O O O O O O O O O O Hf Hf O Hf O Hf O O O Hf O Hf O O O O Hf O Hf O Hf Hf Hf O O O O O O O O O Hf O Dy Dy O O In In O O O", "tags": "1110111100111110000111101000101100000110110110000100000100101100011000012121212121222121221112221112222122112112122122121111221111112122122122111111111111", "positions_angstrom": [[1.516, 7.428, 12.989], [2.326, 7.784, 10.553], [2.291, 4.585, 10.058], [6.349, 4.383, 5.819], [6.935, 9.007, 9.275], [2.882, 7.485, 12.067], [2.507, 4.592, 11.684], [3.954, 8.543, 12.557], [3.03, 7.819, 6.172], [0.044, 4.913, 8.55], [10.245, 0.419, 9.87], [8.258, 5.3, 10.933], [7.75, 10.483, 11.279], [7.388, 7.733, 11.506], [1.912, 0.56, 11.474], [4.617, 9.996, 6.34], [5.6, 1.878, 5.826], [1.66, 4.864, 8.606], [2.139, 3.711, 7.574], [3.332, 5.944, 12.067], [7.352, 9.929, 13.87], [6.909, 6.332, 10.869], [2.482, 8.955, 9.462], [7.954, 4.515, 6.084], [6.694, 8.966, 14.981], [3.749, 8.804, 8.521], [10.024, 2.492, 7.505], [2.183, 3.877, 5.953], [6.76, 3.182, 9.776], [4.959, 3.397, 7.899], [1.266, 1.996, 11.041], [7.124, 4.01, 11.128], [3.728, 3.622, 5.523], [8.817, 10.15, 6.22], [9.662, 0.844, 5.488], [1.021, 2.878, 5.358], [1.15, 9.013, 8.518], [5.966, 5.17, 11.495], [6.4, 6.477, 9.353], [2.187, 6.271, 8.011], [1.02, 4.556, 12.351], [4.325, 2.101, 11.951], [5.723, 0.973, 8.298], [9.377, 8.567, 10.058], [2.591, 10.377, 10.189], [6.803, 7.678, 8.371], [1.872, 5.429, 5.544], [10.202, 9.527, 9.002], [5.679, 7.827, 7.202], [5.487, 1.422, 12.882], [5.149, 3.364, 6.271], [10.038, 2.383, 5.878], [9.385, 9.998, 7.721], [8.171, 4.303, 7.699], [5.798, 0.552, 6.716], [4.567, 2.064, 10.351], [9.48, 3.697, 8.447], [8.848, 3.365, 5.338], [9.578, 1.744, 12.265], [4.233, 8.568, 7.007], [7.87, 9.06, 10.613], [9.44, 2.988, 9.923], [7.244, 10.468, 6.337], [8.555, 5.945, 5.567], [9.135, 7.288, 6.286], [3.57, 3.485, 12.255], [5.507, 2.399, 9.074], [8.223, 7.359, 7.645], [0.26, 7.228, 6.464], [1.817, 6.752, 6.5], [8.934, 8.699, 5.485], [10.162, 1.775, 10.75], [0.912, 1.303, 22.226], [2.538, 3.294, 16.763], [3.506, 3.053, 21.141], [7.695, 10.37, 17.534], [8.755, 6.553, 21.118], [3.614, 10.06, 18.939], [2.39, 4.802, 20.846], [3.622, 6.63, 19.113], [7.635, 4.804, 20.834], [4.854, 1.196, 18.472], [4.877, 3.057, 22.615], [7.319, 10.048, 22.651], [6.171, 1.302, 22.238], [6.582, 1.709, 17.455], [3.507, 6.555, 21.139], [5.707, 5.921, 15.884], [8.753, 10.053, 21.117], [2.064, 3.051, 22.662], [1.002, 10.134, 12.375], [0.728, 7.985, 15.8], [1.015, 10.286, 17.814], [6.172, 4.803, 22.235], [10.121, 3.053, 22.593], [0.916, 4.801, 22.228], [3.191, 0.985, 12.399], [1.45, 5.094, 17.105], [1.181, 2.745, 18.248], [4.916, 1.309, 20.656], [4.917, 8.303, 20.654], [7.32, 6.553, 22.649], [2.062, 6.554, 22.655], [8.918, 10.18, 19.036], [7.636, 8.302, 20.83], [10.164, 1.306, 20.636], [9.731, 3.946, 16.519], [5.892, 6.604, 17.72], [10.164, 8.307, 20.638], [4.166, 4.641, 16.466], [5.351, 9.826, 15.408], [6.173, 8.301, 22.233], [7.644, 1.175, 12.94], [7.32, 3.054, 22.651], [0.916, 8.304, 22.226], [9.634, 6.171, 17.963], [3.505, 10.056, 21.138], [4.876, 10.056, 22.61], [6.979, 4.529, 15.951], [2.061, 10.054, 22.659], [10.368, 1.149, 18.539], [3.524, 1.329, 16.928], [8.069, 2.909, 16.424], [7.391, 3.122, 12.363], [10.122, 6.554, 22.592], [4.876, 6.555, 22.614], [9.535, 8.174, 13.393], [4.754, 8.238, 18.506], [3.974, 3.051, 18.906], [2.613, 9.945, 16.806], [2.337, 10.077, 14.843], [0.024, 6.198, 16.175], [8.753, 3.054, 21.118], [10.406, 4.409, 18.482], [2.388, 1.306, 20.843], [10.164, 4.802, 20.64], [6.254, 7.411, 14.682], [2.391, 8.307, 20.845], [4.914, 4.808, 20.655], [6.044, 9.884, 18.532], [10.12, 10.059, 22.592], [7.635, 1.303, 20.84], [9.017, 3.019, 18.958], [0.691, 8.93, 13.993], [1.685, 2.889, 15.124], [10.005, 6.396, 12.42], [10.429, 3.284, 14.001], [9.164, 1.171, 16.936], [7.707, 8.898, 16.262], [4.18, 10.171, 13.783], [4.661, 4.972, 18.543], [9.946, 5.452, 14.354], [3.641, 8.273, 16.928], [8.407, 2.216, 14.62]]}, "structure_after_r2SCAN": {"cell_angstrom": [10.5, 10.5, 28.0], "elements": "O O O O O Si Si O O O O O O O Si O O Si O O O Si Si Si Si O O Si O O O Si O Si O O O O O O O Si O O O Si O Si O O Si Si O O Si O Si O O Si Si O O O Si O Si O O Si O Si Hf Hf Hf Hf Hf O O O O Hf O O Hf O Hf Hf Hf O O O O Hf O Hf O O O O O O O O O O O O O O O Hf Hf O Hf O Hf O O O Hf O Hf O O O O Hf O Hf O Hf Hf Hf O O O O O O O O O Hf O Dy Dy O O In In O O O", "tags": "1110111100111110000111101000101100000110110110000100000100101100011000012121212121222121221112221112222122112112122122121111221111112122122122111111111111", "positions_angstrom": [[1.45, 7.394, 12.9], [2.359, 7.719, 10.513], [2.255, 4.551, 10.068], [6.349, 4.383, 5.819], [6.919, 9.003, 9.263], [2.864, 7.417, 12.042], [2.444, 4.518, 11.702], [3.94, 8.459, 12.549], [3.03, 7.819, 6.172], [0.044, 4.913, 8.55], [10.226, 0.42, 9.86], [8.211, 5.229, 11.004], [7.759, 10.472, 11.201], [7.394, 7.707, 11.481], [1.83, 0.525, 11.492], [4.617, 9.996, 6.34], [5.6, 1.878, 5.826], [1.66, 4.864, 8.606], [2.139, 3.711, 7.574], [3.273, 5.867, 12.096], [7.179, 9.699, 13.658], [6.902, 6.304, 10.867], [2.477, 8.928, 9.463], [7.954, 4.515, 6.084], [6.676, 8.64, 14.781], [3.749, 8.804, 8.521], [10.024, 2.492, 7.505], [2.183, 3.877, 5.953], [6.712, 3.179, 9.79], [4.959, 3.397, 7.899], [1.207, 1.971, 11.066], [7.024, 3.976, 11.172], [3.728, 3.622, 5.523], [8.817, 10.15, 6.22], [9.662, 0.844, 5.488], [1.021, 2.878, 5.358], [1.15, 9.013, 8.518], [5.908, 5.185, 11.489], [6.43, 6.455, 9.341], [2.187, 6.271, 8.011], [0.968, 4.487, 12.378], [4.246, 2.007, 11.961], [5.723, 0.973, 8.298], [9.379, 8.549, 10.039], [2.54, 10.331, 10.228], [6.803, 7.678, 8.371], [1.872, 5.429, 5.544], [10.202, 9.527, 9.002], [5.679, 7.827, 7.202], [5.392, 1.303, 12.908], [5.149, 3.364, 6.271], [10.038, 2.383, 5.878], [9.385, 9.998, 7.721], [8.171, 4.303, 7.699], [5.798, 0.552, 6.716], [4.539, 2.007, 10.364], [9.48, 3.697, 8.447], [8.848, 3.365, 5.338], [9.46, 1.757, 12.236], [4.233, 8.568, 7.007], [7.873, 9.031, 10.585], [9.414, 2.987, 9.912], [7.244, 10.468, 6.337], [8.555, 5.945, 5.567], [9.135, 7.288, 6.286], [3.522, 3.412, 12.259], [5.472, 2.385, 9.084], [8.223, 7.359, 7.645], [0.26, 7.228, 6.464], [1.817, 6.752, 6.5], [8.934, 8.699, 5.485], [10.105, 1.767, 10.75], [0.708, 0.899, 21.991], [2.406, 2.884, 16.611], [3.303, 2.649, 20.906], [7.498, 9.993, 17.281], [8.551, 6.149, 20.883], [3.437, 9.598, 18.688], [2.186, 4.398, 20.611], [3.458, 6.226, 18.872], [7.431, 4.4, 20.598], [4.66, 0.775, 18.242], [4.674, 2.653, 22.38], [7.116, 9.643, 22.416], [5.968, 0.897, 22.002], [6.386, 1.35, 17.293], [3.304, 6.151, 20.903], [5.55, 5.576, 15.667], [8.549, 9.649, 20.882], [1.86, 2.646, 22.427], [0.858, 10.11, 12.349], [0.85, 7.956, 15.825], [0.868, 9.917, 17.79], [5.968, 4.399, 22.0], [9.918, 2.648, 22.358], [0.712, 4.396, 21.993], [3.11, 0.907, 12.424], [1.332, 4.784, 16.934], [0.988, 2.4, 18.057], [4.713, 0.905, 20.421], [4.713, 7.899, 20.419], [7.117, 6.149, 22.414], [1.859, 6.149, 22.42], [8.698, 9.817, 18.804], [7.432, 7.898, 20.595], [9.96, 0.902, 20.401], [9.579, 3.626, 16.33], [5.792, 6.209, 17.516], [9.961, 7.903, 20.403], [4.003, 4.27, 16.255], [5.411, 9.524, 15.4], [5.97, 7.896, 21.998], [7.533, 1.061, 12.901], [7.116, 2.65, 22.416], [0.712, 7.9, 21.991], [9.57, 5.913, 17.82], [3.301, 9.652, 20.902], [4.672, 9.652, 22.374], [6.801, 4.171, 15.814], [1.858, 9.649, 22.424], [10.17, 0.774, 18.325], [3.315, 0.918, 16.75], [7.9, 2.588, 16.412], [7.188, 3.039, 12.392], [9.919, 6.15, 22.357], [4.672, 6.15, 22.379], [9.484, 8.028, 13.49], [4.639, 7.819, 18.28], [3.781, 2.654, 18.674], [2.378, 9.408, 16.686], [2.329, 9.868, 14.741], [0.069, 6.137, 16.144], [8.549, 2.65, 20.883], [10.252, 4.071, 18.238], [2.185, 0.901, 20.608], [9.96, 4.397, 20.405], [6.182, 7.095, 14.51], [2.187, 7.902, 20.61], [4.711, 4.404, 20.42], [5.886, 9.477, 18.329], [9.916, 9.655, 22.356], [7.432, 0.898, 20.605], [8.778, 2.692, 18.67], [0.642, 8.879, 13.922], [1.513, 2.512, 14.991], [9.97, 6.279, 12.448], [10.246, 3.167, 14.054], [8.989, 0.791, 16.718], [7.764, 8.54, 15.999], [4.202, 10.064, 13.818], [4.525, 4.572, 18.314], [9.947, 5.383, 14.39], [3.586, 7.832, 16.655], [8.276, 1.964, 14.569]]}, "notes_on_the_results": {"known_limit": "Where our DFT code holds a lanthanide's 4f shell in the core, it uses pslibrary's PAW files with an added f projector. That projector was set by agreement with VASP, so a repeat in VASP isn't wholly independent. "}, "run_times": ["melt and quench of 2 cells with the learned potential PET-MAD, 64 runs (154 atoms): 1,740 to 5,097 s each on 4 vCPUs (AMD EPYC, Intel Xeon).", "r²SCAN relaxation in our DFT code, 128 runs (154 atoms): 79 to 1,364 s each on 16 vCPUs (AMD EPYC, Intel Xeon).", "HSE06 single point in our DFT code, 4 runs (154 atoms): 399 to 471 s each on 16 vCPUs (AMD EPYC)."]}